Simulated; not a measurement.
{"material": "amorphous SiO₂/largely crystalline HfO₂ with an oxide layer of 75% Ta and 25% P", "family": "dipole layers between amorphous silica and largely crystalline hafnia", "design": {"dopant": "Ta", "codopant": "P", "share": 25}, "added_cations_1e14_per_cm2": {"P": 1.81, "Ta": 5.44}, "method": "Learned potentials made this structure. NEP89 quenched the two films, and PET-MAD relaxed them, and then, with every mass set to 25 u, melted the middle of the stack at 5000 K, held it at 3200 K for 4.5 ps, cooled it to 1400 K in 9 ps and then to 100 K, and relaxed it. r²SCAN at 500 eV (PAW, Γ point, dipole correction) then relaxed it for up to 12 steps, towards 0.12 eV/Å. Atoms tagged 0 stayed where the potentials put them, and those tagged 2 moved as one body. The undoped stacks' and crystalline oxides' values were calculated beforehand in the DFT code, with the same PAW files. A threshold shift is the vacuum step of a blank, which is the same stack with a layer of HfO₂, less this stack's. In trials with P alone, no chain of bonds joined the silica to the hafnia in 3 of 16 cells. The shift of such a cell is that of two separate faces with the oxide between them, and not of a bonded gate stack.", "check_against_measurements": "This method missed its check: for six elements, differences between mean shifts were 0.32 V off, where 0.25 was allowed and predicting no change gives 0.44. That supports a large change's direction, and not its size. The other quantities are unchecked.", "limits": "There is no silicon channel, gate metal or fixed charge, and the layer was put at the interface by hand. The potentials have no explicit long-range electrostatics. PET-MAD's energies favour large dipoles more than r²SCAN's do, so it probably exaggerates differences between layers. The slab's free faces can set its gap. The melt's height is fixed by an assumed volume for each oxide, which the added thickness mostly repeats.", "note": "This is one small glass. Its step scatters from glass to glass by 0.6 to 1.2 V, depending on the layer, so only the mean of many is a prediction. A state's shares are as the DFT code divides it among the atoms, and another division would give other shares.", "zero_of_the_shifts": "The blank only adds HfO₂ to HfO₂, which should shift nothing, yet its vacuum step lies 0.26 ± 0.05 V from that of the stack with no layer, for an unknown cause. So the zero of these shifts is unsure by about that much, and those from the blank were mostly more negative than the measured ones. This layer's mean shift is negative from the blank and positive from the stack with no layer, so the calculation doesn't show which way it moves a threshold.", "threshold_shift_of_all_cells_V": {"mean": -0.209, "standard_error": 0.077, "cells": 125, "mean_from_the_stack_with_no_layer": 0.042}, "r2SCAN": {"vacuum_step_hafnia_less_silica_eV": -2.875, "slab_gap_eV": 3.183, "highest_filled_state_shares": {"O": 0.95, "Si": 0.04, "Hf": 0.0, "P": 0.0, "Ta": 0.01}, "lowest_empty_state_shares": {"O": 0.36, "Si": 0.0, "Hf": 0.09, "P": 0.0, "Ta": 0.55}, "threshold_shift_V": 1.014, "largest_force_left_eV_per_angstrom": 0.09, "dopants": {"P": {"effective_coordination_number": 3.92, "oxygen_bond_angstrom": 1.53, "share_of_its_oxygens_on_Si": 0.25, "share_of_its_oxygens_on_Hf": 0.12}, "Ta": {"effective_coordination_number": 4.73, "oxygen_bond_angstrom": 1.933, "share_of_its_oxygens_on_Si": 0.15, "share_of_its_oxygens_on_Hf": 0.56}}, "Si_O_Si_bridges": 46, "oxygens_on_one_Si": 5, "O_O_bonds": 0}, "structure_from_the_learned_potentials": {"cell_angstrom": [10.5, 10.5, 30.0], "elements": "O O O O Si O Si O O O O O Si O O Si Si Si O Si Si O O O Si O Si O O Si O O O Si O O O O O Si Si O O Si O O O O O Si Si O O O O O O Si Si O Si O O O Si Si O O Si O O Si O Hf Hf O O O O O O O O O O O O Hf O O Hf Hf O O O Hf Hf O O Hf O Hf Hf O Hf Hf Hf Hf O O Hf O Hf O O O O O O O O O O Hf O O O O Hf Hf Hf Hf O O O O Hf O Hf O O Hf O O O O P O O O O O O Ta Ta O O Ta O O Ta O Ta O O P O O O O Ta O", "tags": "0100111100100001010001101111000100100000111011001000101111110001101011012121122222111221122212221112111211211122221211112111212221121222222121111111111111111111111111111111", "positions_angstrom": [[7.958, 3.794, 7.712], [6.295, 8.614, 10.068], [5.118, 6.359, 5.412], [9.864, 5.05, 6.161], [2.906, 9.639, 9.681], [0.799, 2.838, 9.804], [3.323, 4.654, 10.925], [6.607, 10.164, 12.205], [9.252, 0.925, 7.863], [0.346, 1.408, 5.73], [4.492, 3.72, 11.589], [6.62, 9.999, 7.726], [1.799, 3.466, 8.674], [5.679, 4.941, 7.501], [5.818, 0.955, 5.553], [0.374, 8.204, 12.346], [1.825, 1.175, 6.408], [6.215, 8.68, 11.701], [1.164, 7.209, 6.619], [4.845, 2.131, 6.104], [5.746, 4.946, 5.868], [6.393, 3.55, 9.753], [6.759, 2.3, 11.98], [1.703, 10.051, 6.414], [0.987, 1.365, 10.47], [2.814, 8.696, 10.972], [7.744, 6.176, 11.698], [6.665, 5.016, 11.822], [5.318, 7.782, 7.742], [0.31, 5.913, 7.193], [3.46, 8.271, 6.067], [2.047, 4.552, 11.944], [8.858, 8.914, 8.892], [5.643, 9.071, 8.675], [0.443, 9.742, 12.798], [2.117, 8.838, 8.492], [7.311, 4.863, 5.403], [4.976, 3.59, 5.352], [1.847, 2.175, 7.696], [2.095, 8.552, 6.894], [9.35, 7.474, 9.527], [8.193, 10.098, 15.992], [7.885, 0.662, 10.174], [9.296, 1.217, 6.234], [1.826, 5.829, 18.671], [3.116, 3.963, 9.455], [4.357, 10.012, 8.993], [9.771, 6.56, 8.218], [8.275, 6.43, 10.196], [6.4, 3.652, 8.185], [5.002, 7.804, 6.142], [8.697, 2.614, 5.658], [10.292, 7.866, 10.846], [8.28, 0.032, 5.684], [10.39, 0.254, 10.038], [8.89, 0.916, 12.692], [3.611, 6.243, 10.75], [9.033, 0.034, 9.198], [7.562, 0.897, 11.764], [0.531, 3.726, 16.954], [6.719, 10.214, 6.089], [3.318, 1.574, 5.83], [5.481, 2.404, 7.614], [0.857, 1.65, 12.049], [10.466, 0.789, 13.09], [8.514, 4.124, 6.216], [2.369, 0.626, 10.064], [6.064, 8.851, 5.464], [6.069, 3.603, 11.318], [7.313, 7.612, 12.269], [1.253, 4.799, 7.925], [3.394, 7.411, 11.952], [6.233, 2.408, 22.825], [8.81, 9.415, 20.476], [7.698, 2.405, 24.217], [4.751, 2.343, 18.87], [10.069, 4.138, 20.957], [0.98, 5.908, 22.828], [0.98, 9.412, 22.824], [0.983, 2.411, 22.834], [8.956, 9.421, 22.627], [3.744, 7.662, 24.583], [7.561, 7.756, 20.714], [7.52, 4.019, 20.69], [2.258, 7.837, 20.287], [6.55, 4.154, 24.647], [3.707, 9.422, 22.628], [0.931, 0.748, 19.216], [4.943, 9.366, 19.36], [3.742, 4.16, 24.594], [5.12, 7.656, 23.118], [7.702, 5.905, 24.216], [9.63, 5.476, 18.834], [1.305, 7.661, 24.636], [8.958, 2.409, 22.635], [5.114, 0.658, 23.117], [8.599, 5.838, 20.596], [4.803, 0.812, 20.996], [3.209, 8.717, 14.176], [10.364, 0.661, 23.119], [2.21, 0.742, 20.87], [6.055, 7.703, 19.356], [3.34, 9.524, 20.549], [6.555, 7.656, 24.643], [3.307, 6.051, 20.439], [6.092, 0.613, 19.42], [7.702, 9.41, 24.213], [3.417, 2.542, 20.539], [10.085, 0.662, 20.992], [10.082, 2.316, 19.045], [2.452, 5.908, 24.213], [6.23, 9.407, 22.828], [2.451, 2.409, 24.222], [8.99, 4.16, 24.59], [2.13, 3.556, 14.394], [1.298, 0.658, 24.646], [0.264, 5.52, 14.336], [1.575, 7.998, 17.317], [10.384, 9.487, 19.13], [7.594, 0.558, 20.806], [8.989, 0.658, 24.592], [6.998, 5.849, 19.236], [4.834, 4.249, 20.632], [8.063, 6.106, 17.204], [6.547, 0.658, 24.642], [2.247, 4.284, 20.677], [3.74, 0.661, 24.59], [1.302, 4.162, 24.648], [10.367, 7.661, 23.115], [8.757, 2.313, 20.558], [0.343, 7.484, 18.819], [10.366, 4.158, 23.122], [6.652, 7.549, 17.215], [8.957, 5.911, 22.631], [8.994, 7.662, 24.584], [3.71, 5.906, 22.631], [2.451, 9.413, 24.212], [3.707, 2.413, 22.636], [5.114, 4.154, 23.122], [10.038, 7.486, 20.822], [6.231, 5.904, 22.831], [0.747, 4.053, 19.124], [4.807, 7.468, 21.015], [2.164, 2.497, 18.953], [3.22, 2.689, 16.432], [6.766, 4.364, 17.393], [9.481, 6.249, 14.003], [7.297, 2.282, 19.012], [4.1, 8.219, 16.53], [3.575, 0.056, 15.79], [2.813, 10.374, 18.684], [2.673, 5.825, 15.712], [1.688, 7.248, 12.586], [3.544, 1.139, 17.366], [6.745, 9.502, 16.69], [1.447, 1.027, 17.055], [3.703, 6.192, 13.229], [2.963, 6.806, 17.192], [0.264, 1.449, 14.552], [8.898, 5.579, 12.736], [2.154, 5.303, 13.709], [5.565, 0.477, 17.352], [1.313, 2.526, 15.805], [9.276, 7.56, 17.644], [4.34, 6.414, 18.658], [4.072, 9.172, 15.257], [7.355, 9.514, 18.764], [9.818, 7.686, 13.565], [5.618, 9.358, 15.072], [8.525, 6.16, 15.189], [6.263, 3.89, 19.118], [4.825, 8.172, 12.226]]}, "structure_after_r2SCAN": {"cell_angstrom": [10.5, 10.5, 30.0], "elements": "O O O O Si O Si O O O O O Si O O Si Si Si O Si Si O O O Si O Si O O Si O O O Si O O O O O Si Si O O Si O O O O O Si Si O O O O O O Si Si O Si O O O Si Si O O Si O O Si O Hf Hf O O O O O O O O O O O O Hf O O Hf Hf O O O Hf Hf O O Hf O Hf Hf O Hf Hf Hf Hf O O Hf O Hf O O O O O O O O O O Hf O O O O Hf Hf Hf Hf O O O O Hf O Hf O O Hf O O O O P O O O O O O Ta Ta O O Ta O O Ta O Ta O O P O O O O Ta O", "tags": "0100111100100001010001101111000100100000111011001000101111110001101011012121122222111221122212221112111211211122221211112111212221121222222121111111111111111111111111111111", "positions_angstrom": [[7.958, 3.794, 7.712], [6.321, 8.602, 10.05], [5.118, 6.359, 5.412], [9.864, 5.05, 6.161], [2.91, 9.636, 9.673], [0.813, 2.84, 9.812], [3.37, 4.631, 10.829], [6.564, 10.141, 12.18], [9.252, 0.925, 7.863], [0.346, 1.408, 5.73], [4.508, 3.709, 11.554], [6.62, 9.999, 7.726], [1.799, 3.466, 8.674], [5.679, 4.941, 7.501], [5.818, 0.955, 5.553], [0.404, 8.136, 12.281], [1.825, 1.175, 6.408], [6.235, 8.642, 11.674], [1.164, 7.209, 6.619], [4.845, 2.131, 6.104], [5.746, 4.946, 5.868], [6.423, 3.558, 9.754], [6.765, 2.281, 11.978], [1.703, 10.051, 6.414], [0.985, 1.355, 10.45], [2.834, 8.692, 10.969], [7.743, 6.16, 11.642], [6.671, 5.005, 11.844], [5.318, 7.782, 7.742], [0.31, 5.913, 7.193], [3.46, 8.271, 6.067], [2.055, 4.48, 11.8], [8.858, 8.914, 8.892], [5.643, 9.071, 8.675], [0.462, 9.672, 12.738], [2.117, 8.838, 8.492], [7.311, 4.863, 5.403], [4.976, 3.59, 5.352], [1.847, 2.175, 7.696], [2.095, 8.552, 6.894], [9.325, 7.464, 9.498], [8.244, 9.802, 15.764], [7.862, 0.647, 10.149], [9.296, 1.217, 6.234], [1.886, 5.616, 18.495], [3.168, 3.924, 9.38], [4.357, 10.012, 8.993], [9.771, 6.56, 8.218], [8.223, 6.432, 10.135], [6.4, 3.652, 8.185], [5.002, 7.804, 6.142], [8.697, 2.614, 5.658], [10.283, 7.814, 10.808], [8.28, 0.032, 5.684], [10.381, 0.251, 10.028], [8.863, 0.823, 12.647], [3.614, 6.224, 10.653], [9.025, 0.03, 9.185], [7.529, 0.863, 11.73], [0.591, 3.576, 16.787], [6.719, 10.214, 6.089], [3.318, 1.574, 5.83], [5.481, 2.404, 7.614], [0.832, 1.612, 12.034], [10.437, 0.699, 13.016], [8.514, 4.124, 6.216], [2.369, 0.618, 10.063], [6.064, 8.851, 5.464], [6.09, 3.592, 11.311], [7.359, 7.599, 12.254], [1.253, 4.799, 7.925], [3.405, 7.363, 11.883], [6.256, 2.172, 22.594], [8.854, 9.188, 20.231], [7.721, 2.17, 23.987], [4.802, 2.111, 18.657], [10.108, 3.908, 20.742], [1.003, 5.672, 22.598], [1.004, 9.177, 22.594], [1.006, 2.175, 22.604], [8.979, 9.185, 22.397], [3.767, 7.426, 24.353], [7.614, 7.537, 20.503], [7.571, 3.787, 20.469], [2.32, 7.626, 20.052], [6.573, 3.918, 24.416], [3.73, 9.186, 22.398], [0.985, 0.529, 18.955], [5.007, 9.132, 19.159], [3.766, 3.924, 24.364], [5.143, 7.42, 22.888], [7.726, 5.669, 23.986], [9.682, 5.231, 18.612], [1.328, 7.425, 24.406], [8.982, 2.173, 22.405], [5.137, 0.422, 22.886], [8.654, 5.618, 20.368], [4.84, 0.581, 20.771], [3.196, 8.52, 14.044], [10.387, 0.425, 22.889], [2.235, 0.517, 20.639], [6.108, 7.472, 19.147], [3.387, 9.316, 20.313], [6.579, 7.42, 24.412], [3.346, 5.823, 20.226], [6.143, 0.383, 19.196], [7.726, 9.174, 23.983], [3.452, 2.309, 20.316], [10.12, 0.435, 20.76], [10.14, 2.094, 18.826], [2.476, 5.672, 23.983], [6.253, 9.172, 22.598], [2.474, 2.174, 23.992], [9.013, 3.924, 24.36], [2.143, 3.392, 14.207], [1.322, 0.422, 24.416], [0.313, 5.406, 14.222], [1.566, 7.73, 17.064], [10.469, 9.262, 18.923], [7.634, 0.324, 20.587], [9.013, 0.422, 24.362], [7.048, 5.621, 19.046], [4.879, 4.017, 20.417], [8.079, 5.883, 17.009], [6.57, 0.422, 24.412], [2.296, 4.053, 20.488], [3.764, 0.425, 24.36], [1.325, 3.926, 24.418], [10.391, 7.425, 22.884], [8.805, 2.078, 20.324], [0.382, 7.259, 18.592], [10.39, 3.922, 22.892], [6.656, 7.304, 17.012], [8.98, 5.675, 22.4], [9.018, 7.426, 24.354], [3.733, 5.67, 22.4], [2.474, 9.177, 23.982], [3.73, 2.177, 22.406], [5.138, 3.919, 22.892], [10.09, 7.255, 20.608], [6.254, 5.668, 22.601], [0.798, 3.839, 18.919], [4.855, 7.224, 20.799], [2.22, 2.292, 18.742], [3.288, 2.513, 16.24], [6.785, 4.153, 17.194], [9.544, 6.153, 13.873], [7.35, 2.051, 18.79], [4.116, 8.084, 16.393], [3.652, -0.092, 15.547], [2.901, 10.18, 18.459], [2.805, 5.586, 15.565], [1.701, 7.15, 12.485], [3.622, 0.955, 17.139], [6.788, 9.255, 16.473], [1.528, 0.845, 16.845], [3.717, 6.09, 13.119], [3.025, 6.605, 17.012], [0.206, 1.328, 14.497], [8.979, 5.542, 12.579], [2.187, 5.173, 13.557], [5.638, 0.26, 17.136], [1.358, 2.387, 15.624], [9.216, 7.367, 17.563], [4.402, 6.177, 18.456], [4.102, 8.986, 15.086], [7.41, 9.293, 18.543], [9.881, 7.61, 13.531], [5.644, 9.113, 14.864], [8.569, 6.016, 15.037], [6.314, 3.663, 18.916], [4.86, 8.071, 12.168]]}, "run_times": ["melt and quench of 2 cells with the learned potential PET-MAD, 64 runs (172 atoms): 3,131 to 8,071 s each on 4 vCPUs (AMD EPYC).", "r²SCAN relaxation, 128 runs (172 atoms): 114 to 1,486 s each on 16 vCPUs (AMD EPYC, Intel Xeon).", "HSE06 single point, 4 runs (172 atoms): 612 to 1,026 s each on 16 vCPUs (AMD EPYC, Intel Xeon)."]}